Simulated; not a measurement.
{"formula": "NaZr2(PO4)3", "space_group": "R-3c", "property": "Seebeck coefficient against doping and temperature", "of": {"carriers": "holes"}, "method": {"name": "Boltzmann equation at a constant relaxation time, on HSE06's bands with spin–orbit coupling, as our own script fitted them to its levels and r²SCAN's", "program": "The DFT code and BoltzTraP2 26.3.1", "known_error": "In our only tests with gaps over 1 eV in r²SCAN, on three oxides and TiCoSb, whose gaps reach 2.2 eV, it fell short of all 14 measured coefficients, typically by a third."}, "notes": ["BoltzTraP2 interpolated the bands from 19 k-points that symmetry leaves distinct, and misses further points near the edges by about 3 meV.", "Each mass is that of one parabolic band with as many holes and the same conductivity or Seebeck coefficient.", "The values without an axis are for grains of all orientations side by side.", "While one sign of carrier conducts, the coefficient depends on how the relaxation time changes with energy, and not on its length. The second set of values has scattering in proportion to the density of states, which in doped crystals missed measurements by more, nearly always falling short, and sometimes had the wrong sign.", "The highest power factor is sought among the dopings of 10¹⁷ to 10²¹ per cm³ that give the coefficient the carriers' own sign, and leave the Fermi level within 0.5 eV of the gap.", "Doping only moves the Fermi level in the static crystal's bands, which is crude at 10²¹ per cm³. Phonon drag and polarons are left out, and whether the crystal can be so doped or so heated isn't calculated.", "The remaining notes are on the crystal's structure and ground state.", "The gap in r²SCAN is typically 20 to 30% too narrow, by our tests."], "values": {"net_doping_per_cm3": [1e+18, 1e+19, 1e+20, 1e+21], "seebeck_coefficient_microvolt_per_K": {"300 K": [606, 408, 216, 63], "600 K": [684, 486, 290, 104], "900 K": [729, 531, 333, 140]}, "seebeck_coefficient_with_scattering_by_density_of_states_microvolt_per_K": {"300 K": [555, 358, 170, 28], "600 K": [635, 437, 241, 57], "900 K": [683, 485, 287, 93]}, "seebeck_coefficient_by_axis_microvolt_per_K": {"a": {"300 K": [607, 410, 218, 63], "600 K": [685, 487, 290, 102], "900 K": [727, 528, 330, 136]}, "c": {"300 K": [591, 393, 198, 60], "600 K": [678, 480, 284, 123], "900 K": [750, 552, 356, 181]}}, "conductivity_over_relaxation_time_1e18_per_ohm_m_s": {"300 K": [0.013, 0.13, 1.3, 11], "600 K": [0.011, 0.11, 1.1, 8.6], "900 K": [0.0078, 0.078, 0.76, 6.1]}, "conductivity_over_relaxation_time_by_axis_1e18_per_ohm_m_s": {"a": {"300 K": [0.018, 0.18, 1.8, 16], "600 K": [0.015, 0.15, 1.5, 12], "900 K": [0.011, 0.11, 1.0, 8.2]}, "c": {"300 K": [0.0042, 0.042, 0.41, 2.5], "600 K": [0.0031, 0.031, 0.3, 2.2], "900 K": [0.0022, 0.022, 0.22, 1.8]}}, "fermi_level_below_the_valence_band_top_eV": {"300 K": [-0.12, -0.06, 0.01, 0.14], "600 K": [-0.29, -0.18, -0.05, 0.11], "900 K": [-0.5, -0.33, -0.14, 0.06]}, "conductivity_mass_in_electron_masses": {"300 K": [2.1, 2.1, 2.1, 2.5], "600 K": [2.5, 2.5, 2.6, 3.3], "900 K": [3.6, 3.6, 3.7, 4.6]}, "seebeck_mass_in_electron_masses": {"300 K": [2.4, 2.4, 2.4, 2.2], "600 K": [2.2, 2.2, 2.2, 1.9], "900 K": [2.1, 2.1, 2.0, 1.9]}, "highest_power_factor_over_relaxation_time_1e10_W_per_m_K2_s": {"300 K": 7.0, "600 K": 12, "900 K": 13}, "doping_at_that_power_factor_per_cm3": {"300 K": 2e+20, "600 K": 4e+20, "900 K": 5e+20}, "seebeck_coefficient_at_that_power_factor_microvolt_per_K": {"300 K": 149, "600 K": 179, "900 K": 190}, "gap_of_these_bands_eV": 6.2}, "structure": {"cell": {"a": 8.857, "c": 22.667}, "sites": [["Na", "6b", 0, 0, 0], ["Zr", "12c", 0, 0, 0.1447], ["P", "18e", 0.2917, 0, 0.25], ["O", "36f", 0.0117, 0.1985, 0.1947], ["O", "36f", 0.0231, 0.1934, 0.9145]], "relaxed_in": "r²SCAN", "starting_structure": "a measured one from the Crystallography Open Database"}, "ground_state": {"method": "r²SCAN", "program": "dft", "energy_above_hull_meV_per_atom": 0, "magnetic_order": "none"}, "notes_on_the_results": {"notes": ["The bands are r²SCAN's, corrected by a fit to HSE06's own levels at 21 k-points. Near the edges the fit misses a point that is left out of it by about 2 meV, on average.", "The bands have a gap of 6.20 eV, against a gap of 4.98 eV in r²SCAN with spin–orbit coupling.", "Within 0.3 eV of their top, the valence bands have maxima at Γ (one valley) and at the zone-boundary point k = (0, 0, 1.5) (one valley, 0.11 eV lower). Here k is in the reciprocal axes of the conventional cell. Valleys with a barrier of under 15 meV between them count as one."]}, "run_times": {"this_property": ["r²SCAN+SOC single point with band energies, 3 runs (36 atoms, 25 k-points): from 21 s (bands at 4 k-points) to 62 s (bands at 31 k-points) on 16 vCPUs (Intel Xeon), summing to 2.2 min.", "Gaussian-process model of a hybrid's correction to the bands, 2 runs: 1 to 2 s each on 4 vCPUs (AMD EPYC).", "HSE06+SOC single point with band energies, 3 runs (36 atoms, 2×2×2 k-mesh, light settings): from 3.4 min (bands at 6 k-points) to 4.1 min (bands at 5 k-points) on 32 vCPUs (Intel Xeon), summing to 11 min.", "BoltzTraP2, band interpolation and Boltzmann transport (36 atoms, 29 bands, 19 irreducible k-points): 5 s on 4 vCPUs (AMD EPYC).", "BoltzTraP2, band interpolation and search for valleys (36 atoms, 29 bands, 19 irreducible k-points): 2 s on 4 vCPUs (AMD EPYC).", "Together these used 6.4 vCPU-hours."]}}